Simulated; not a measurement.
{"formula": "Ta4IrC2", "space_group": "Cmcm", "property": "optical response and colour of a metal", "method": {"name": "r²SCAN", "program": "dft", "known_error": "In our tests on 21 metals, its reflectance near 633 nm missed the measured one by 4 percentage points in the median, but by 19 to 28 in copper, TiN and AuAl₂, and in an earlier test by 38 in VN."}, "notes": ["The spectrum is that of independent particles, without local fields or spin–orbit coupling. The free electrons' damping isn't calculated, but taken as 0.1 eV. The transitions between bands are smeared by 0.1 eV, and their lifetimes, which would smooth peaks and dips, are left out.", "A reflectance is a flat surface's at normal incidence, and the colour is that of its mirror reflection in daylight. They and ε are means over polarisations. The film is free-standing and has that mean ε, and the sunlight is AM1.5G. The sphere is far smaller than the wavelength, and a value for a range is a mean over photon energy.", "The lowest plasmon is taken as the first energy at which ε₁ rises through zero with an ε₂ under 2, or under 5 if that zero is sharp. The strongest peak of energy loss can lie far higher. Over 8 eV ε₁ often grazes zero, so the plasmon can be many eV wide, and another zero could have counted. Its energy hasn't been tested against measurement."], "values": {"unscreened_plasma_energy_of_free_electrons_eV": 3.78, "least_unscreened_plasma_energy_over_polarisations_eV": 2.85, "polarisation_of_plasmon_and_onset": "along a", "lowest_plasmon_eV": 22.49, "interband_onset_eV": null, "reflectance_percent": {"450 nm": 48, "550 nm": 53, "633 nm": 54, "650 nm": 55}, "permittivity_at_633_nm": {"ε1": 2.1, "ε2": 21}, "interband_ε2": {"0.5 eV": 82, "0.75 eV": 57, "1 eV": 41, "1.25 eV": 28, "1.5 eV": 25, "2 eV": 21, "3 eV": 14, "5 eV": 13}, "colour_CIELAB": {"L*": 78, "a*": -2, "b*": 4, "C*": 5}, "sunlight_absorbed_by_an_opaque_piece_percent": 41, "daylight_through_a_10_nm_film_percent": 21, "width_of_hyperbolic_range_eV": 0.0, "absorption_of_a_small_sphere_in_water_um2_per_um3": {"400 to 700 nm": 14, "700 to 1350 nm": 4.4}, "mean_interband_ε2_from_800_to_2500_nm": 43}, "structure": {"cell": {"a": 3.169, "b": 10.823, "c": 11.343}, "sites": [["Ta", "4a", 0, 0, 0], ["Ta", "4c", 0, 0.4149, 0.25], ["Ta", "8f", 0, 0.2654, 0.6064], ["Ir", "4c", 0, 0.1056, 0.25], ["C", "8f", 0, 0.3659, 0.0608]], "relaxed_in": "r²SCAN", "starting_structure": "a calculated one from the Alexandria database"}, "ground_state": {"method": "r²SCAN", "program": "dft", "energy_above_hull_meV_per_atom": 62, "magnetic_order": "none"}, "notes_on_the_results": {"notes": ["The free electrons' plasma energy is 3.78 eV (4.8 along a, 3.4 along b and 2.9 along c). The plasmon is given for light polarised along a, where the crystal conducts best. That polarisation's ε₁ first rises through zero at 2.11 eV, but with an ε₂ of 17 that is too damped to count as a plasmon. The lowest zero that is sharp, or has little loss, is the plasmon at 22.49 eV.", "For light polarised along a, the ε₂ of the transitions between bands is already over 1 at 0.3 eV, the lowest energy that is looked at, so no onset is given. A clear window, in which it stays under 1 just above the plasmon, is looked for only where the plasmon lies under 5 eV.", "At 633 nm, by axis, ε is −1.1 + 17i along a, 0.01 + 22i along b and 7.5 + 26i along c. Depending on the polarisation, it reflects 52% along a, 55% along b and 55% along c, a contrast of 3 points.", "The absorption of a small sphere of it in water has no strong, clear peak between 0.5 and 5 eV, but rises to 38 μm² per μm³ by 5 eV. The sphere's plasmon needs ε₁ near −3.5 and a small ε₂.", "From 0.57 eV to 2.11 eV, ε₁ is negative for one polarisation and positive for another, and that is the widest of several such stretches. But to count as hyperbolic it has to be larger in size than ε₂ in both, and no such range is 0.05 eV wide. Within that stretch it comes nearest at 1.24 eV, where ε is −27 + 31i along a, −13 + 34i along b and 19 + 23i along c."]}, "run_times": {"this_property": ["r²SCAN single point with independent-particle optics (14 atoms, 324 k-points, 190 bands, k·p interpolation between the k-points): 2.5 min on 4 vCPUs (Intel Xeon)."]}}